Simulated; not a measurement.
{"formula": "Co7NiSi16", "space_group": "Fm-3m", "property": "surface energy and work function", "of": {"face": "(1 1 0)", "terminations": ["Co3NiSi8, with Co4Si8 at 1.88 Å beneath it as cut", "Co4Si8, with Co3NiSi8 at 1.88 Å beneath it as cut"]}, "method": {"name": "r²SCAN on a slab", "program": "dft", "known_error": "In our r²SCAN tests, work functions were 0.2 eV too low on average and up to 0.7 (37 faces of 16 crystals), and five elements' mean surface energies within 21% of measurement; compounds' are untested."}, "notes": ["The slab has no spin, so any moment that Co or Ni would take up at the face is left out.", "The surface stress is rough: in our test on one face of a metal, it went from 0.8 to 1.9 N/m with the mesh and the thickness.", "The cut breaks 17.5 Co–Si (2.30 Å), 15.0 Si–Si (2.65 Å) and 2.5 Ni–Si (2.33 Å) bonds per nm², for the two new faces together.", "The slab's two sides differ, so its energy and stress are their means, and any pair of numbers is in the order of the terminations.", "The slab is bare and stoichiometric. A learned potential (PET-OMat) chose its cut and starting positions, from which r²SCAN relaxed it, with its middle held. A reconstruction may have been missed, and no other thickness was tried."], "structure": {"cell": {"a": 10.639}, "sites": [["Co", "4a", 0, 0, 0], ["Co", "24d", 0, 0.25, 0.25], ["Ni", "4b", 0.5, 0.5, 0.5], ["Si", "32f", 0.1248, 0.1248, 0.1248], ["Si", "32f", 0.3737, 0.3737, 0.3737]], "relaxed_in": "r²SCAN", "starting_structure": "an ordered model of a disordered alloy, made by putting other elements into a structure from the Materials Project or the Crystallography Open Database and relaxing it with the learned potential PET-OMat", "slab": {"atoms": 72, "thickness_A": 11.3, "surface_cell": {"a": 7.52, "b": 10.64, "gamma": 90.0}}}, "values": {"mean_surface_energy_J_per_m2": 1.92, "work_function_eV": [5.07, 4.97], "mean_tensile_surface_stress_averaged_over_directions_N_per_m": 2.4, "outer_atoms_move_out_from_slab_middle_A": [{"Co": 0.03, "Ni": 0.01, "Si": -0.01}, {"Si": -0.04, "Co": 0.01}]}, "ground_state": {"method": "r²SCAN", "program": "dft", "energy_above_hull_meV_per_atom": 0, "magnetic_order": "none"}, "run_times": {"this_property": ["The learned potential PET-OMat, first guess at the structure, which DFT may not use (24 atoms): 10 s on 4 vCPUs (Intel Xeon).", "The learned potential PET-OMat, screening and relaxations of candidate slabs, 4 runs: from 29 s (at most 112 atoms, 1 face) to 2.2 min (at most 200 atoms, 4 faces) on 16 vCPUs, summing to 4.3 min.", "r²SCAN relaxation in a fixed cell (48 atoms, 25 k-points, cell with vacuum, 4 steps): 58 s on 4 vCPUs (AMD EPYC 9R45).", "r²SCAN relaxation in a fixed cell, 3 runs (cell with vacuum): from 24 s (48 atoms, 25 k-points, 4 steps) to 3.2 min (72 atoms, 20 k-points, 7 steps) on 16 vCPUs, summing to 4.1 min.", "r²SCAN single point, 3 runs: from 97 s (24 atoms, 704 k-points) to 5.5 min (48 atoms, 64 k-points, cell with vacuum) on 4 vCPUs, summing to 9.8 min.", "r²SCAN single point (72 atoms, 48 k-points, cell with vacuum): 5 s on one H100 GPU.", "r²SCAN single point, 3 runs: from 32 s (48 atoms, 64 k-points, cell with vacuum) to 56 s (24 atoms, 832 k-points) on 16 vCPUs, summing to 2.2 min.", "Together these used 3.6 vCPU-hours and 5 s of an H100.", "These runs were for 4 cuts of its faces together."]}}